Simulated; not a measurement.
{"formula": "Ni8Zn", "space_group": "I4/mmm", "property": "orbital make-up of the electronic states", "method": {"name": "r²SCAN, with Löwdin's projections of the states", "program": "our DFT code", "known_error": "In our tests on 61 crystals, our DFT code and VASP agreed within 0.05 eV on a centre and 1 point on a share nine times in ten, but another choice of orbitals often changes a share by 10 to 60% of itself, and typically moves a centre by 0.1 eV, or by 0.3 for an early metal's d and 0.7 for a metal's p."}, "notes": ["Our DFT code projects the states on free atoms' orbitals, made orthogonal by Löwdin's method, and our own script averages over energy, so counts and shares are approximate.", "A shell's centre is the mean energy of the middle 80% of its filled states, over all its element's atoms, and its marks are the means around their 10% and 90% points. Its count includes its share of the bonds, so a formally empty shell has one too.", "In our tests against measurement (in arXiv:1505.05245 and arXiv:2007.11150), r²SCAN put the d states of Zn and Cd 1.6 to 3.2 eV too high.", "Energies are from the Fermi level, and states are counted down to −12 eV, or −17 for Zn 3d. A shell may have gaps between its marks, so its centre is a mean and needn't be a level. Weight in a distant band can pull a mark far out, and the centre too.", "Densities of states are of both spins, and are converged to about 5%, except beside narrow peaks and in dips. Those at the Fermi level are averaged over about 0.1 eV, so beside a steep edge they take in its tail.", "The rest of the states lies in shells that aren't named, such as most elements' outer s, or in no orbital, as between the atoms. Most metals' empty p shells aren't projected on, so their neighbours' counts and shares take in part of that weight.", "The remaining notes are on the crystal's structure and ground state.", "r²SCAN can give a metal moments that are too large, or that the real one lacks, and can choose the wrong order."], "structure": {"cell": {"a": 7.424, "c": 3.497}, "sites": [["Ni", "8h", 0.3311, 0.3311, 0], ["Ni", "8i", 0.3354, 0, 0], ["Zn", "2a", 0, 0, 0]], "relaxed_in": "r²SCAN", "starting_structure": "a calculated one from the Alexandria database"}, "values": {"filled_shells": {"Ni 3d": {"electrons_per_atom": 8.8, "centre_eV": -2.15, "lower_mark_eV": -4.1, "upper_mark_eV": -0.6}, "Zn 3d": {"electrons_per_atom": 10.0, "centre_eV": -7.4, "lower_mark_eV": -7.6, "upper_mark_eV": -6.6}}, "states_at_the_fermi_level_per_eV_per_atom": 1.1, "mean_states_per_eV_per_atom_in_ranges_from_the_fermi_level": {"−1.5 to 0 eV": 1.9, "−0.3 to 0 eV": 1.37, "0 to 0.3 eV": 0.93, "0 to 1.5 eV": 0.58}, "shares_at_the_fermi_level_percent": {"Ni 3d": 91, "the rest": 9}, "states_at_the_fermi_level_per_eV_per_atom_of_its_element": {"Ni 3d": 1.12, "Zn 3d": 0.024}}, "ground_state": {"method": "r²SCAN", "program": "our DFT code", "energy_above_hull_meV_per_atom": 22, "magnetic_order": "ferromagnetic"}, "notes_on_the_results": {"notes": ["Within 1.5 eV of the Fermi level the density of states, per eV and atom and averaged over about 0.1 eV, is highest (3.24) at −0.95 eV. Within 1.5 eV of the Fermi level it is lowest (0.28) at the upper end of that range."]}, "run_times": {"this_property": ["Our DFT code, r²SCAN single point with density of states (9 atoms, 11×11×11 k-mesh, 21×21×21 k-mesh for the density of states, spin-polarised): 58 s on 16 vCPUs (AMD EPYC)."]}}